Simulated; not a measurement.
{"subject": "a clean grain boundary", "material": "Ag (fcc)", "boundary": "Σ11 (113)[1-10] symmetric tilt boundary", "method": "Plane-wave PAW DFT in our DFT code, at 0 K, without vibrations or spin–orbit coupling. The cell is a periodic bicrystal of 22 atoms, with two equivalent boundaries about 14 Å apart. r²SCAN relaxed its atoms (to 0.01 eV/Å, from a shaken start in place of the program's test for saddles) and its third vector, with the other two held at r²SCAN's bulk lattice. The boundary's energy is the bicrystal's excess over the perfect crystal, on the same k-points in the plane. The work of separation is the energy to part one boundary into two faces in the same repeat, so it has no plastic work and no larger reconstruction. The faces are as the cut leaves them, and may keep part of the boundary. r²SCAN relaxed the faces on a coarser mesh, and their energy is on the bicrystal's. The values in PBEsol and RPBE are single points on r²SCAN's structures, scaled evenly to each method's own bulk volume. The bicrystal's mesh has 250 k-points, a Gaussian smearing of 0.15 eV is extrapolated to none, and the smooth cutoff's middle is 450 eV in r²SCAN, 450 eV in PBEsol and 450 eV in RPBE. The search for lower electronic states was on for these energies.", "search": "Potentials only proposed the structures. 4,305 trials, many with annealing, varied the grains' slide and the boundary's number of atoms, in repeats of up to 7 coincidence cells. Most ran on the learned potential NEP89, and the learned potential PET-MAD ranked the best. The first two searches, which were independent, ended on the same energy. r²SCAN relaxed 3 candidates, and this is the lowest that ended soundly, or the simplest within 0.003 J/m² plus 0.7% of it. The cut is the weakest that the potential found among 9 flat and wavy ones.", "lab_check": "This sort missed its lab check, of clean boundaries in metals. The median of three of our higher-energy boundaries stood for a polycrystal. The energies were measured hot, and ours are at 0 K. Works of separation are unchecked.", "our_tests": "These are of samples from all our crystals. Of 62 boundaries searched again, about three times as long and from other seeds, 4 fell by 3 to 5% in energy and no other by over 1%. In 30, grains 1.7 times as thick changed the energy by 1.3% on average (at most 6.5%), and the excess volume by 0.03 Å (10% of its mean). Relaxing 13 again, with no symmetry and the program's own tolerances and test for saddles, left 12 within 0.5%, while one grain of the other transformed. On six, VASP's r²SCAN was within 3% of our DFT code's in the work of separation, and in the energy within 4%, or 0.003 J/m² for a twin of 0.02.", "doubts": ["Some of these results are doubtful; see the notes after them."], "geometry": {"relation": "The upper grain is the lower one turned by 180° about the boundary's normal.", "disorientation_deg": 50.5, "lower_grain's_directions": {"x": "[1-10]", "y": "[33-2]"}, "r²SCAN_lattice_constants_A": [4.105, 4.105, 4.105], "in_series": ["symmetric tilt about [1-10], at 50.5° (the tilt angle, which is 0° on (001))", "symmetric tilt about [11-2], at 63.0° (the tilt angle, which is 0° on (1-10))", "the misorientation of the (113) twin, on other planes through [1-10], at 0.0° (the plane's inclination to (113))"]}, "boundary_energy_J_m2": {"r²SCAN": 0.181, "PBEsol": 0.221, "RPBE": 0.145}, "work_of_separation_J_m2": {"r²SCAN": 1.94, "PBEsol": 2.14, "RPBE": 1.18}, "agreement": "The methods agree on the sign of the boundary's energy, and span 42% of r²SCAN's value. The methods agree on the sign of the work of separation, and span 49% of r²SCAN's value.", "r²SCAN_form": {"about": "A bond joins atoms within 3.5 Å. An atom is disturbed if its nearest shells, of twelve or more atoms, lie, as a root mean square, over a tenth of the shortest bond from their places in either grain. A hole's radius is the distance from its middle to the nearest nucleus. Counts are for one boundary.", "excess_volume_A3_per_A2": 0.16, "repeat_in_coincidence_cells": 1, "repeat's_area_A2": 14.0, "the_boundary's_plane_is": "a mirror", "disturbed_atoms_per_nm2": 21.5, "net_bonds_missing_per_nm2": 7.2, "bonds_cut_in_separation_per_nm2": 42.9, "shortest_distances_A": {"bicrystal": {"Ag–Ag": 2.74}, "bulk": {"Ag–Ag": 2.9}}, "roomiest_hole's_radius_A": {"bicrystal": 2.21, "bulk": 2.05}}, "r²SCAN_sites": {"about": "The 2 most disturbed of the boundary's unlike sites, and then the bulk's.", "columns": ["element", "height_over_the_boundary_A", "in_each_repeat", "bonds", "shortest_bond_A", "mean_bond_A", "voronoi_volume_A3", "bader_charge_e"], "rows": [["Ag", 0.0, 1, 12, 2.9, 2.95, 18.3, 0.0], ["Ag", 1.37, 2, 11, 2.74, 2.89, 17.8, 0.0], ["Ag", "bulk", null, 12, 2.9, 2.9, 17.3, 0.0]]}, "r²SCAN_structure": {"about": "The relaxed bicrystal, in Cartesian Å. One boundary lies at z = 13.77, and the other at about 0.", "cell": [[2.903, 0.0, 0.0], [1.451, 4.814, 0.0], [0.0, 0.0, 27.546]], "atoms": ["Ag 3.63 2.42 0.00", "Ag 2.18 0.22 1.37", "Ag 2.18 2.84 2.52", "Ag 0.73 0.65 3.82", "Ag 3.63 3.27 5.02", "Ag 2.18 1.09 6.28", "Ag 2.18 3.72 7.49", "Ag 0.73 1.54 8.76", "Ag 3.63 4.16 9.96", "Ag 2.18 1.98 11.25", "Ag 2.18 4.59 12.40", "Ag 0.73 2.39 13.77", "Ag 2.18 4.59 15.14", "Ag 2.18 1.98 16.29", "Ag 3.63 4.16 17.59", "Ag 0.73 1.54 18.79", "Ag 2.18 3.72 20.05", "Ag 2.18 1.09 21.27", "Ag 3.63 3.27 22.53", "Ag 0.73 0.65 23.73", "Ag 2.18 2.84 25.03", "Ag 2.18 0.22 26.18"]}, "notes_on_the_results": {"doubts": ["So small an energy is sensitive to the k-points. "]}, "run_times": ["search for the boundary's low forms, on the learned potential NEP89 (in LAMMPS) and the learned potential PET-MAD, 2 runs: 404 to 429 s each on 16 vCPUs (AMD EPYC).", "r²SCAN relaxation of the bulk, in our DFT code (1 atoms): 17 s on 16 vCPUs (AMD EPYC).", "r²SCAN relaxation of one form of the boundary, with single points of it and of the perfect crystal, in our DFT code, 3 runs (22 atoms): 66 to 84 s each on 8 vCPUs (AMD EPYC).", "search for the boundary's lowest vacancy and self-interstitial, on the search's potentials (110 atoms): 106 s on 16 vCPUs (AMD EPYC).", "r²SCAN relaxation of the boundary's supercell, in our DFT code, 2 runs (110 atoms): 22 to 54 s each on 16 vCPUs (AMD EPYC).", "search for the weakest cut, on the learned potential PET-MAD (22 atoms): 26 s on 16 vCPUs (AMD EPYC).", "r²SCAN relaxation and single point of the cleaved cell, in our DFT code (22 atoms): 245 s on 8 vCPUs (AMD EPYC).", "r²SCAN single points of the bicrystal and the perfect crystal, in our DFT code (22 atoms): 236 s on 8 vCPUs (AMD EPYC).", "PBEsol relaxation of the bulk, in our DFT code (1 atoms): 20 s on 16 vCPUs (AMD EPYC).", "PBEsol single points of the bicrystal and the perfect crystal, in our DFT code (22 atoms): 92 s on 8 vCPUs (AMD EPYC).", "PBEsol single point of the cleaved cell, in our DFT code (22 atoms): 111 s on 8 vCPUs (AMD EPYC).", "RPBE relaxation of the bulk, in our DFT code (1 atoms): 13 s on 16 vCPUs (AMD EPYC).", "RPBE single points of the bicrystal and the perfect crystal, in our DFT code (22 atoms): 99 s on 8 vCPUs (AMD EPYC).", "RPBE single point of the cleaved cell, in our DFT code (22 atoms): 121 s on 8 vCPUs (AMD EPYC)."]}